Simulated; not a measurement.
{"formula": "La4SnGeN", "space_group": "Cmcm", "property": "Bader charges", "method": {"name": "r²SCAN, with Bader's analysis of the density", "program": "our DFT code", "known_error": "In our tests on over 100 crystals, our DFT code's and VASP's mean charges of an element differed by 0.01 e in the median, and by about 0.3 e at most, in perchlorates, where our DFT code's match a calculation with all the electrons."}, "notes": ["Sites are numbered by element in the order of the structure's list, and are given only where an element's atoms differ by 0.05 e or more.", "A Bader charge is not an oxidation state: in a salt it's usually smaller, and in an alloy it also counts how the atoms share the space.", "Our own script averages the atoms' charges, and gives any maximum of the density on a bond between two like atoms of a non-metal or metalloid to those atoms.", "Electrons between the atoms, as in an electride, count as an atom's unless the density has a maximum there.", "The values leave out spin–orbit coupling."], "caution": "The crystal's structure or ground state is in some doubt; see the notes after the results.", "values": {"mean_charges_e": {"La": 1.45, "Sn": -1.99, "Ge": -2.01, "N": -1.79}, "charges_of_unlike_sites_e": {"La1": 1.38, "La2": 1.56, "La3": 1.43}, "mean_basin_volumes_Å3": {"La": 25.1, "Sn": 46.9, "Ge": 41.6, "N": 15.4}}, "structure": {"cell": {"a": 6.922, "b": 17.011, "c": 6.948}, "sites": [["La", "4c", 0, 0.0661, 0.25], ["La", "4c", 0, 0.4157, 0.25], ["La", "8d", 0.25, 0.25, 0], ["Sn", "4c", 0, 0.6096, 0.25], ["Ge", "4c", 0, 0.8855, 0.25], ["N", "4c", 0, 0.2722, 0.25]], "relaxed_in": "r²SCAN", "starting_structure": "a calculated one from the Alexandria database"}, "ground_state": {"method": "r²SCAN", "program": "our DFT code", "energy_above_hull_meV_per_atom": 66, "magnetic_order": "ferromagnetic", "kind_of_order_is_decided_in_this_method": false}, "notes_on_the_results": {"notes": ["The remaining notes are on the crystal's structure and ground state.", "The magnetic order is undecided, since a rougher run with opposed spins, which are slight within the atomic spheres, ended near or below parallel spins and wasn't followed up. DFT often gives a metal weak moments that the real one lacks, so this one's may not be real."]}, "run_times": {"this_property": ["Our DFT code, r²SCAN single point with Bader charges (14 atoms, 200 k-points, spin-polarised): 44 s on 16 vCPUs (AMD EPYC)."]}}